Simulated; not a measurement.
{"formula": "LiGeTe2", "space_group": "P-1", "property": "Bader charges", "method": {"name": "r²SCAN+rVV10, with Bader's analysis of the density", "program": "our DFT code", "known_error": "In our tests on over 100 crystals, our DFT code's and VASP's mean charges of an element differed by 0.01 e in the median, and by about 0.3 e at most, in perchlorates, where our DFT code's match a calculation with all the electrons."}, "notes": ["Sites are numbered by element in the order of the structure's list, and are given only where an element's atoms differ by 0.05 e or more.", "A Bader charge is not an oxidation state: in a salt it's usually smaller, and in an alloy it also counts how the atoms share the space.", "Our own script averages the atoms' charges, and gives any maximum of the density on a bond between two like atoms of a non-metal or metalloid to those atoms.", "The values leave out spin–orbit coupling.", "The remaining notes are on the crystal's structure and ground state.", "Without spin–orbit coupling, a narrow gap in r²SCAN+rVV10 of a compound of Sb, Te, Hg or Tl can be too wide as well as too narrow."], "values": {"mean_charges_e": {"Li": 0.9, "Ge": 0.34, "Te": -0.62}, "charges_of_unlike_sites_e": {"Te1": -0.81, "Te2": -0.45, "Te3": -0.81, "Te4": -0.81, "Te5": -0.45, "Te6": -0.38}, "mean_basin_volumes_Å3": {"Li": 4.3, "Ge": 19.5, "Te": 44.7}}, "structure": {"cell": {"a": 7.262, "b": 9.113, "c": 11.342, "alpha": 75.89, "beta": 77.15, "gamma": 70.77}, "sites": [["Li", "1a", 0, 0, 0], ["Li", "1f", 0.5, 0, 0.5], ["Li", "2i", 0.0149, 0.3498, 0.6889], ["Li", "2i", 0.4704, 0.321, 0.1785], ["Ge", "2i", 0.039, 0.0398, 0.2928], ["Ge", "2i", 0.0487, 0.742, 0.5975], ["Ge", "2i", 0.066, 0.6105, 0.95], ["Te", "2i", 0.2435, 0.3332, 0.4273], ["Te", "2i", 0.2499, 0.1501, 0.092], ["Te", "2i", 0.2556, 0.0126, 0.7531], ["Te", "2i", 0.2656, 0.6668, 0.0811], ["Te", "2i", 0.2742, 0.5199, 0.7431], ["Te", "2i", 0.3003, 0.8018, 0.4005]], "relaxed_in": "r²SCAN+rVV10", "starting_structure": "a calculated one from the Materials Project"}, "ground_state": {"method": "r²SCAN+rVV10", "program": "our DFT code", "energy_above_hull_meV_per_atom": 0, "magnetic_order": "none"}, "run_times": {"this_property": ["Our DFT code, r²SCAN+rVV10 single point with Bader charges (24 atoms, 60 k-points): 33 s on 16 vCPUs (AMD EPYC)."]}}